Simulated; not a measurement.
{"formula": "Sr6Fe5O15", "space_group": "P1", "property": "effective masses", "method": {"name": "r²SCAN+U without spin–orbit coupling or phonons, as the bare bands' conductivity masses, averaged over each edge's carriers at 300 K", "program": "The DFT code and BoltzTraP2 26.3.1"}, "notes": ["A carrier's mass is the harmonic mean over directions.", "The distance to the next band is the least at one k-point, among the states within 0.1 eV of the edge.", "A density-of-states mass is that of one band with both spins which would hold as many carriers.", "The moments are held in their order, which a real crystal may have lost at 300 K. Another order, even of nearly the same energy, can halve or double a heavy mass.", "Values are capped at 50 mₑ. A heavier mass is only rough, and the interpolation's noise can make it far too light.", "These masses can depend strongly on the U, and with the same U two codes differed by a quarter in one of our tests. Real carriers in such a crystal may hop as small polarons, which are left out.", "Coordinates of k are in the reciprocal axes of the conventional cell.", "The remaining notes are on the crystal's structure and ground state.", "In our tests on oxides, the gap in r²SCAN with a U missed measured ones by 0.5 eV on average, and was about as often too wide as too narrow.", "r²SCAN+U can choose the wrong magnetic order, or give one to a crystal that really has none.", "With a U, an order of the d orbitals can distort a crystal far more than it really does."], "caution": "Some of these results are doubtful; see the notes after them.", "values": {"electron_mass_mₑ": 12, "electron_masses_by_direction_mₑ": {"at 16° from a": 6.9, "at 18° from the normal to the ac plane": 10, "at 4° from the normal to the ab plane": "over 50"}, "electron_density_of_states_mass_mₑ": 5.3, "effective_density_of_conduction_states_at_300_K_per_cm3": 3.1e+20, "conduction_bottom_at": "Γ", "distance_to_the_next_conduction_band_of_its_spin_eV": 0.48, "distance_to_the_conduction_bottom_of_the_other_spin_eV": 0.12, "hole_mass_mₑ": 9.1, "hole_masses_by_direction_mₑ": {"at 14° from [11−1]": 6.0, "at 13° from [101]": 10, "at 12° from [1−1−1]": 14}, "hole_density_of_states_mass_mₑ": 6.5, "effective_density_of_valence_states_at_300_K_per_cm3": 4.1e+20, "valence_top_at": "near k = (0.42, 0.27, 0.29)", "distance_to_the_next_valence_band_of_its_spin_eV": 0.04, "distance_to_the_valence_top_of_the_other_spin_eV": 0.04}, "structure": {"cell": {"a": 7.008, "b": 7.026, "c": 7.058, "alpha": 87.22, "beta": 86.62, "gamma": 87.08}, "sites": [["Sr", "1a", 0, 0, 0], ["Sr", "1a", 0.1242, 0.5338, 0.8096], ["Sr", "1a", 0.2847, 0.3547, 0.3556], ["Sr", "1a", 0.4597, 0.8497, 0.1742], ["Sr", "1a", 0.6401, 0.7094, 0.6351], ["Sr", "1a", 0.8247, 0.1796, 0.4984], ["Fe", "1a", 0.0437, 0.7521, 0.4067], ["Fe", "1a", 0.2386, 0.9519, 0.5923], ["Fe", "1a", 0.4385, 0.1537, 0.7956], ["Fe", "1a", 0.6428, 0.361, 0.9936], ["Fe", "1a", 0.8445, 0.5603, 0.1982], ["O", "1a", 0.1006, 0.6398, 0.1453], ["O", "1a", 0.1438, 0.0167, 0.3359], ["O", "1a", 0.183, 0.203, 0.7189], ["O", "1a", 0.3071, 0.6959, 0.4956], ["O", "1a", 0.3599, 0.8974, 0.8477], ["O", "1a", 0.3915, 0.2174, 0.0446], ["O", "1a", 0.4941, 0.0746, 0.5397], ["O", "1a", 0.4961, 0.4011, 0.7439], ["O", "1a", 0.5924, 0.4904, 0.2489], ["O", "1a", 0.6911, 0.1109, 0.8583], ["O", "1a", 0.7659, 0.6006, 0.9295], ["O", "1a", 0.789, 0.8125, 0.2848], ["O", "1a", 0.8932, 0.3068, 0.1333], ["O", "1a", 0.9439, 0.5016, 0.4873], ["O", "1a", 0.9796, 0.8632, 0.6603]], "relaxed_in": "r²SCAN+U (U = 2.5 eV on Fe)", "starting_structure": "a guess, made by putting other elements into another crystal's structure, and relaxing or resizing it with learned potentials"}, "ground_state": {"method": "r²SCAN+U", "program": "dft", "energy_above_hull_meV_per_atom": 94, "magnetic_order": "ferrimagnetic", "kind_of_order_is_decided_in_this_method": false}, "notes_on_the_results": {"notes": ["Electrons, whose edge lies at Γ: 6.88 mₑ at 16° from a, 10.1 at 18° from the normal to the ac plane and 100 at 4° from the normal to the ab plane, with a harmonic mean of 11.8. Their density-of-states mass, that of one band with both spins which would hold as many carriers as all their valleys do, is 5.35 mₑ. At the edge's own wavevector, the next band of its spin lies 0.59 eV higher. Among the states within 0.1 eV of the edge, that vertical distance falls to about 0.48 eV. The other spin's edge lies about 0.12 eV higher.", "HSE06 puts the conduction bottom in the other spin, so the electrons' masses may differ from these.", "The gap of these bands, 0.73 eV, is well under HSE06's, 1.86, but HSE06 can overstate the gaps of such compounds, so either may be the nearer.", "The remaining notes are on the crystal's structure and ground state.", "The crystal's relaxation began in space group R32 with 26 atoms in the primitive cell, and didn't keep that symmetry.", "The magnetic order is undecided, since the states that were compared may fill their orbitals differently.", "Against the structure on which the magnetic orders were first compared, the lowest one's relaxation shifts atoms by up to 0.22 Å."], "on_the_method": {"known_error": "We have no test on magnets or on bands as narrow as its electrons' and holes', whose masses depend strongly on the functional and the U, and whose real carriers often hop as small polarons."}}, "run_times": {"this_property": ["r²SCAN+U single point with band energies, 5 runs (26 atoms, 128 k-points, spin-polarised): from 90 s (bands at 1 k-point) to 3.4 min (bands at 296 k-points) on 16 vCPUs (AMD EPYC), summing to 13 min.", "BoltzTraP2, band interpolation and Boltzmann transport (26 atoms, 9 bands, 330 irreducible k-points): 4 s on 4 vCPUs (Intel Xeon).", "Together these used 3.5 vCPU-hours."]}}